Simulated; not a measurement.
{"formula": "ScSiSe3", "space_group": "R-3", "property": "lattice thermal conductivity", "of": {"temperature_K": 600}, "method": {"name": "the phonons' Boltzmann equation with three-phonon, four-phonon and isotope scattering, and wave-like tunnelling between branches, on forces from r²SCAN+rVV10", "program": "The DFT code, phono3py 4.13 and FourPhonon 1.3, with our own scripts for the force constants", "known_error": "In our test of r²SCAN+rVV10 near 300 K on 14 crystals of layers or chains, and none of molecules, it was typically a factor of 1.4 from the measured value, and mostly too high."}, "notes": ["The crystal is taken as perfectly ordered, and any mixing of its elements on one kind of site, as in a solid solution, would usually lower the conductivity, and greatly if their masses differ widely.", "The conductivity is a mean over directions, for the perfect lattice as it is at 0 K, whether or not that survives to this temperature.", "The force constants were fitted to the forces in 142 randomly displaced supercells, with Born charges found by perturbation theory with r²SCAN.", "Across weak bonds the value is the least sure: in three layered crystals, other random supercells moved it by 11 to 24%, and the ratio of the best direction to the worst by up to 37%.", "The strongest bonds set the cubic forces' share, which says little of a loosely held atom.", "The carriers' medians are weighted by the heat that each mode carries, and that of the free path needn't be the product of the other two. These medians follow whichever modes still carry the heat, so more scattering can raise them.", "The carriers' speed along a direction is only its part that way, and the figures that name no direction are of the mean.", "Branches are counted from the lowest at each wavevector.", "The phonons' mesh has 1,089 wavevectors, and a listed mode's share of the heat is that of all its equivalent wavevectors together. The modes nearest Γ also stand for the longer waves that the mesh misses, so their shares, and those of the lowest frequencies, depend on the mesh.", "Tunnelling between branches is in the conductivity, and is left out of the shares of the heat and of the medians.", "The grains' walls are taken to scatter every phonon. The values by axis within one grain have the bulk crystal's tunnelling.", "Wavevectors q are in the reciprocal axes of the conventional cell.", "The remaining notes are on the crystal's structure and ground state.", "The gap in r²SCAN+rVV10 is typically 20 to 30% too narrow, by our tests."], "values": {"conductivity_W_per_m_K": 3.8, "conductivity_by_axis_W_per_m_K": {"a": 5.2, "b": 5.2, "c": 0.85}, "isotopically_pure_conductivity_W_per_m_K": 3.8, "conductivity_in_100_nm_grains_W_per_m_K": 2.6, "conductivity_by_axis_within_one_100_nm_grain_W_per_m_K": {"a": 3.7, "b": 3.7, "c": 0.53}, "frequency_below_which_heat_is_carried_in_100_nm_grains_cm-1": {"50%": 55, "90%": 109}, "percent_of_heat_by_the_lowest_three_branches_in_100_nm_grains": 77, "lattice_thermal_diffusivity_mm2_per_s": 2.3, "isochoric_heat_capacity_MJ_per_m3_K": 1.66, "heat_carriers": {"median_free_path_nm": 36, "median_speed_km_per_s": 2.6, "median_lifetime_ps": 11, "percent_of_heat_capacity_that_carries_half_the_heat": 1.4}, "heat_carriers_along_the_best_direction": {"median_speed_km_per_s": 2.2, "median_lifetime_ps": 10, "percent_of_heat_capacity_that_carries_half_the_heat": 0.95}, "heat_carriers_along_the_worst_direction": {"median_speed_km_per_s": 1.5, "median_lifetime_ps": 26, "percent_of_heat_capacity_that_carries_half_the_heat": 0.11}, "frequency_below_which_heat_is_carried_cm-1": {"50%": 49, "90%": 97}, "percent_of_heat_by_frequency_cm-1": {"0 to 20": 12, "20 to 40": 28, "40 to 60": 26, "60 to 80": 16, "80 to 100": 9, "100 to 120": 3, "120 to 140": 2, "over 140": 4}, "percent_of_heat_by_branch": {"1": 22, "2": 27, "3": 34, "4": 5, "5": 2, "6": 2, "7 to 30": 8}, "modes_that_carry_the_most_heat": [{"branch": 3, "at": "q = (1/11, 0, 0)", "equivalent_wavevectors": 6, "frequency_cm-1": 27, "speed_km_per_s": 4.9, "lifetime_ps": 40, "percent_of_heat": 4.5}, {"branch": 2, "at": "q = (1/11, 0, 0)", "equivalent_wavevectors": 6, "frequency_cm-1": 17, "speed_km_per_s": 3.1, "lifetime_ps": 57, "percent_of_heat": 2.7}, {"branch": 3, "at": "q = (1/11, 0, 1/3)", "equivalent_wavevectors": 6, "frequency_cm-1": 29, "speed_km_per_s": 4.6, "lifetime_ps": 26, "percent_of_heat": 2.4}, {"branch": 3, "at": "q = (0, 1/11, 1/3)", "equivalent_wavevectors": 6, "frequency_cm-1": 29, "speed_km_per_s": 4.6, "lifetime_ps": 26, "percent_of_heat": 2.4}, {"branch": 2, "at": "q = (1/11, 0, 1/3)", "equivalent_wavevectors": 6, "frequency_cm-1": 18, "speed_km_per_s": 3.0, "lifetime_ps": 50, "percent_of_heat": 1.9}, {"branch": 2, "at": "q = (0, 1/11, 1/3)", "equivalent_wavevectors": 6, "frequency_cm-1": 18, "speed_km_per_s": 3.0, "lifetime_ps": 48, "percent_of_heat": 1.9}, {"branch": 1, "at": "q = (0, 1/11, 1/3)", "equivalent_wavevectors": 6, "frequency_cm-1": 17, "speed_km_per_s": 2.2, "lifetime_ps": 54, "percent_of_heat": 1.2}, {"branch": 1, "at": "q = (1/11, 0, 1/3)", "equivalent_wavevectors": 6, "frequency_cm-1": 17, "speed_km_per_s": 2.2, "lifetime_ps": 53, "percent_of_heat": 1.1}], "heat_capacity_weighted_anharmonic_linewidth_percent_of_frequency": 2.3, "cubic_forces_at_classical_thermal_displacements_percent_of_harmonic": 24, "four_phonon_percent_of_heat_carrying_phonons_scattering": 9, "tunnelling_percent_of_conductivity": 5}, "structure": {"cell": {"a": 6.492, "c": 19.977}, "sites": [["Sc", "6c", 0, 0, 0.1664], ["Si", "6c", 0, 0, 0.4437], ["Se", "18f", -0.0004, 0.34, 0.5857]], "relaxed_in": "r²SCAN+rVV10", "starting_structure": "a guess, made by putting other elements into another crystal's structure, and relaxing or resizing it with learned potentials"}, "ground_state": {"method": "r²SCAN+rVV10", "program": "dft", "energy_above_hull_meV_per_atom": 0, "magnetic_order": "none"}, "notes_on_the_results": {"notes": ["The conductivity would be 11% higher without four-phonon scattering, and 5% lower in the relaxation-time approximation.", "Our own correction for the longest sound waves, which phono3py's mesh samples poorly, gives 8% of the conductivity.", "Tunnelling isn't calculated again for the mean values without four-phonon scattering, with one isotope of each element and in grains, but is held at 0.18 W/(m K).", "By the fitted force constants, the lowest optical mode at Γ is 80 cm⁻¹, with 73% of its kinetic energy on Se and 27% on Sc; and the lowest mode of the waves that double the cell, at q = (0, 0, 3/2), is 24 cm⁻¹, moving the atoms mostly perpendicular to c, with 76% of its kinetic energy on Se and 15% on Sc. Under 40 cm⁻¹ the fit can be off by tens of cm⁻¹, and can hide a weak instability.", "A separate calculation of its harmonic spectrum, by frozen waves, found no imaginary mode at its own wavevectors."]}, "run_times": {"this_property": ["Drawing of randomly displaced supercells: 1 s on 4 vCPUs (Intel Xeon).", "r²SCAN+rVV10 single point, 146 runs: from 8 s (30 atoms, 12 k-points) to 31 s (50 atoms, 12 k-points) on 16 vCPUs (AMD EPYC), summing to 37 min.", "r²SCAN DFPT permittivity and Born charges with their ground state (10 atoms, 81 k-points, further k-points of its own for the field's response): 30 s on 16 vCPUs (AMD EPYC).", "phono3py and FourPhonon, phonon Boltzmann transport with three-phonon scattering and randomly sampled four-phonon processes, after a fit of force constants to given forces (10 atoms, 1,089 three-phonon q-points): 4.5 min on 16 vCPUs (AMD EPYC).", "Together these used 11 vCPU-hours."]}}